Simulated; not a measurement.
{"fragment": "SiH2Cl2", "formula": "SiH2Cl2", "covered_by": "Co*, 6 in the cell, or 5.4 a nm²", "face": "CoSi₂(111)", "about": "Part of a network of reactions for the thermal atomic layer deposition of CoSi2 on itself. The slab was cut from the crystal at rev-vdW-DF2's lattice (a = 5.349 Å), and is 10.7 Å thick, with its lowest 50% of atoms held and Si outermost. In rev-vdW-DF2 it had the lowest surface energy of 18 endings of 9 low-index faces that aren't polar, each in its smallest cell, at chemical potentials midway between those of the film's equilibria with its two neighbouring solids. In rev-vdW-DF2's tests of this slab with Cl, CO and an adatom, a finer k-mesh than the energies' moved an energy of adsorption by up to 0.02 eV (1.6%), a wider cell (where the site was the same) by 0.01 eV (1.2%), and more held layers by 0.09 eV (7.5%), where the percentages are of those energies' mean size.", "method": "Plane-wave PAW DFT in our DFT code. rev-vdW-DF2 made the structures and vibrations, from starts that learned potentials proposed, and r²SCAN+rVV10, optB88-vdW and RPBE are single points on those structures. optB88-vdW is close kin to rev-vdW-DF2, so their agreement shows little. RPBE has no dispersion, so it binds large fragments too weakly, to the slab and to each other. A star marks what is adsorbed. Energies are electronic, with no zero-point energy unless they say so. PET-MAD ran with D3 dispersion. The slab is Co36Si72, with its lowest 54 atoms held, in a cell of 1.12 nm² by 30 Å, with a dipole correction. Its k-mesh is 2×2 shifted for structures and 3×3 shifted for energies, which are extrapolated from a Gaussian smearing of 0.2 eV. Each energy had a search for lower electronic states. rev-vdW-DF2's also tested for a magnet, and the other methods have spin only where it found one. But r²SCAN+rVV10, which favours magnets, was tried with spin on this layer in any case. In a bond or a structure the slab's atoms are marked (s) and the layer's (l), and z is from the slab's highest atom under the layer alone. Atoms count as bonded within 1.22 times the sum of their covalent radii plus 0.1 Å, and hollows of different stacking aren't told apart. Wavenumbers are with the slab held still, so by the reduced mass the stretch of a bond to one of its atoms is too low, by up to about half where that atom is much the lighter. The layer is held still too, so the stretch of a heavy atom's bond to one of its light atoms can be several times too low. The layer serves as the surface. Its atoms stay near their places in the lowest arrangement found in which all touch the slab, and none of the slab's moves by over about 1.8 Å. Each energy is taken against that layer alone. Whatever the equation names is added to the whole layer. Whether such a layer would form, or last at a process's temperature, isn't tested here.", "the_layer_alone_in_rev-vdW-DF2": {"copies_by_their_bonds": {"Co to 3 Co and 4 Si": 6}}, "known_errors": ["Against 9 binding energies of H, O and small molecules on Ru, Rh and Ir, derived from measurements, the mean absolute error was 0.33 eV (29% of the mean size) in rev-vdW-DF2, 0.49 (43%) in r²SCAN+rVV10, 0.33 (29%) in optB88-vdW and 0.29 (25%) in RPBE. In rev-vdW-DF2, all of them were too strong. RPBE's error is mostly that of NH₃ and two alkanes, which it binds too weakly or not at all. In rev-vdW-DF2, 7 differences between them of over 0.2 eV (0.61 on average) were 25% off, and 100% had the right sign. So rev-vdW-DF2 missed our pass mark (0.2 eV and 25%, with differences under 50% off and 85% right in sign). Trends between faces are barely tested. No measured case had a halogen, a precursor or a large ligand, or was on Mo or a compound.", "That check is of clean faces. Among spectators only two values were checked, water's binding among O on Ru and CO's barrier to burning among O on Rh (with 0.44 of a layer, against the measured 0.5), and the mean absolute error was 0.18 eV (20% of the mean size) in rev-vdW-DF2, 0.33 (37%) in r²SCAN+rVV10, 0.18 (21%) in optB88-vdW and 0.27 (30%) in RPBE. These are too few for a pass.", "A lower arrangement may exist. A fragment that is no step's reactant has seldom had such a start.", "Of 161 random states and tops on covered faces, a search twice as long from another seed found one lower by over 0.1 eV for 29 (18%), by 1.12 eV at most, and only a higher one for 25. It found one for 1 of the 2 that had none.", "In 14 random cases with no spin in the narrower cells, VASP's r²SCAN+rVV10 gave the saddles' heights over their two ends within 0.008 eV of this program's on average (1.0% of their mean size), and 0.04 eV at worst."], "search": "The learned potential PET-MAD relaxed 112 starts, and then 64 changes to the lowest. The starts brought the free molecule down onto the layer, so a lower form may lie behind a barrier. Another learned potential relaxed the lowest again, with more starts. DFT relaxed 5 of the proposed structures.", "reaction": "SiH2Cl2(g) → SiH2Cl2*", "its_energy_eV": {"covered": {"rev-vdW-DF2": -2.4, "r²SCAN+rVV10": -2.47, "optB88-vdW": -2.27, "RPBE": -1.4, "range": "1.07 eV, 50% of their mean size (0.20 eV without RPBE)", "signs": "agree"}, "clean": {"rev-vdW-DF2": -0.35, "r²SCAN+rVV10": -0.36, "optB88-vdW": -0.44, "RPBE": 0.18}}, "rise_from_the_clean_face_eV": {"rev-vdW-DF2": -2.05, "r²SCAN+rVV10": -2.11, "optB88-vdW": -1.83, "RPBE": -1.58, "range": "0.53 eV, 28% of their mean size (0.28 eV without RPBE)", "signs": "agree"}, "in_rev-vdW-DF2": {"bonded": "Si to 2 Co and 1 Si; H to 1 Co (×2); Cl to 1 Co", "bonded_on_the_clean_face": "no bond to the slab", "bonds_to_the_slab_Å": {"Si2–Co(l)": [2.27, 2.28], "Si2–Si(s)": [2.64], "H3–Co(l)": [1.53], "H4–Co(l)": [1.53], "Cl5–Co(l)": [2.3]}, "own_bonds_Å": {"Cl1–Si2": 2.08, "Si2–H3": 1.86, "Si2–H4": 1.88, "Si2–Cl5": 2.22}, "bader_charge_e": -0.18, "bader_charges_e": {"Cl1": -0.73, "Si2": 1.73, "H3": -0.27, "H4": -0.26, "Cl5": -0.65}, "work_function_eV": {"the_layer_alone": 4.79, "with_it": 5.26}, "wavenumbers_cm-1": "70 73 92 138 190 218 234 364 410 426 502 530 601 1827 1832", "structure_Å": "Cl1 0.00 0.00 3.59; Si2 -0.01 -1.08 1.81; H3 1.85 -1.19 1.86; H4 -1.89 -1.15 1.86; Cl5 -0.01 -3.18 2.52; Si(s) -0.01 0.46 -0.33; Co(l) -1.76 -0.75 0.39; Co(l) 1.75 -0.75 0.40; Co(l) -0.01 -4.00 0.37"}, "notes": ["SiH2Cl2* is bound differently on the clean face (no bond to the slab), so the two faces' values are of unlike states."], "doubts": ["Some of these results are doubtful; see the notes after them."], "notes_on_the_results": {"doubts": ["SiH2Cl2* has a moment in r²SCAN+rVV10 that differs from rev-vdW-DF2's by over 2 μB, so that energy may include the slab's own magnetism.", "In rev-vdW-DF2 1 of 5 starts of SiH2Cl2* didn't stay as they were. The lowest of those became SiHCl2* + H*, 0.32 eV above the given state, which may be short-lived.", "On PET-MAD 73 of 112 starts of SiH2Cl2* broke up, so it may split as it lands. Its state is only the lowest that stayed whole.", "The layer alone has a moment in r²SCAN+rVV10 that differs from rev-vdW-DF2's by over 2 μB, so that energy may include the slab's own magnetism."]}, "run_times": ["a search for a fragment's layers with the learned potential PET-MAD (134 atoms): 1,951 s on 16 vCPUs (AMD EPYC).", "anneals by molecular dynamics, and relaxations with a learned potential, and not DFT (114 atoms): 98 s on one shared H100.", "relaxations with a learned potential, and not DFT, 2 runs (114 to 119 atoms): 1 to 21 s each on one shared H100.", "rev-vdW-DF2 relaxation of a slab in our DFT code, 9 runs (114 to 119 atoms): 121 to 1,085 s each on 16 vCPUs (AMD EPYC, Intel Xeon).", "rev-vdW-DF2 single point on a slab in our DFT code, with a search for lower electronic states, 4 runs (114 to 119 atoms): 42 to 898 s each on 16 vCPUs (AMD EPYC, Intel Xeon).", "a search for a fragment's poses with the learned potential PET-MAD (119 atoms): 1,554 s on 16 vCPUs (Intel Xeon).", "r²SCAN+rVV10 single point on a slab in our DFT code, with a search for lower electronic states, 2 runs (114 to 119 atoms): 181 to 840 s each on 16 vCPUs (AMD EPYC, Intel Xeon).", "optB88-vdW single point on a slab in our DFT code, with a search for lower electronic states, 2 runs (114 to 119 atoms): 183 to 236 s each on 16 vCPUs (Intel Xeon).", "RPBE single point on a slab in our DFT code, with a search for lower electronic states, 2 runs (114 to 119 atoms): 46 to 127 s each on 16 vCPUs (AMD EPYC, Intel Xeon).", "r²SCAN+rVV10 single point on a slab in our DFT code, with a search for lower electronic states, 2 runs (114 to 119 atoms): 613 to 1,177 s each on 32 vCPUs (Intel Xeon).", "rev-vdW-DF2 force constants of an adsorbate by finite differences in our DFT code (119 atoms): 570 s on 16 vCPUs (AMD EPYC)."]}